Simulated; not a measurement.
{"formula": "Hf2ZrSb", "space_group": "Cmcm", "property": "plasma frequency and Fermi velocity", "method": {"name": "r²SCAN", "program": "The DFT code and BoltzTraP2 26.3.1", "known_error": "In our tests on 28 metals, its plasma frequencies missed the measured ones by 13% in the median and were mostly too high, most of all in the magnets Fe and FeSn, at 1.7 and 2.6 times the measured."}, "notes": ["BoltzTraP2 interpolated the bands from 546 irreducible k-points. The sums over the Fermi surface are at 300 K, without spin–orbit coupling. The plasma frequency is Drude's, unscreened. All electrons are taken to have one mean free path λ, which isn't calculated. Correlations that make electrons heavier are left out."], "structure": {"cell": {"a": 4.181, "b": 20.494, "c": 4.207}, "sites": [["Hf", "4c", 0, 0.0557, 0.25], ["Hf", "4c", 0, 0.4441, 0.25], ["Zr", "4c", 0, 0.8058, 0.25], ["Sb", "4c", 0, 0.6641, 0.25]], "relaxed_in": "r²SCAN", "starting_structure": "a calculated one from the Alexandria database"}, "values": {"plasma_frequency_eV": 3.61, "rms_fermi_velocity_1e5_m_per_s": 3.83, "resistivity_times_mean_free_path_1e-16_ohm_m2": 15.2, "lowest_plasma_frequency_eV": 2.44, "highest_plasma_frequency_eV": 4.28, "resistivity_times_mean_free_path_along_best_axis_1e-16_ohm_m2": 11.1, "resistivity_times_mean_free_path_along_worst_axis_1e-16_ohm_m2": 30.9}, "ground_state": {"method": "r²SCAN", "program": "dft", "energy_above_hull_meV_per_atom": 8, "magnetic_order": "none"}, "notes_on_the_results": {"notes": ["The plasma frequency is 4.28 eV along c, 3.86 along a and 2.44 along b, with a root mean square of 3.61. On their own k-mesh, these sums have 0.77 states per eV and atom at the Fermi level.", "The resistivity times λ is 11.1 × 10⁻¹⁶ Ω m² along c, 13.4 along a and 30.9 along b, with a harmonic mean of 15.2."]}, "run_times": {"this_property": ["r²SCAN single point with band energies (8 atoms, 240 k-points, bands at 85 k-points): 28 s on 4 vCPUs (AMD EPYC).", "r²SCAN single point with band energies, 4 runs (8 atoms, 240 k-points): from 17 s (bands at 238 k-points) to 22 s (bands at 546 k-points) on 16 vCPUs, summing to 80 s.", "BoltzTraP2, band interpolation and Boltzmann transport, 3 runs (8 atoms, 8 bands): from 3 s (85 irreducible k-points) to 4 s (546 irreducible k-points) on 4 vCPUs (AMD EPYC), summing to 10 s.", "Together these used 24 vCPU-minutes."]}}